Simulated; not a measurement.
{"formula": "TmFe4Ge2", "space_group": "P4_2/mnm", "property": "plasma frequency and Fermi velocity", "method": {"name": "r²SCAN", "program": "Our DFT code and BoltzTraP2 26.3.1", "known_error": "In our tests on 28 metals, its plasma frequencies missed the measured ones by 13% in the median and were mostly too high, most of all in the magnets Fe and FeSn, at 1.7 and 2.6 times the measured."}, "notes": ["BoltzTraP2 interpolated the bands from 665 irreducible k-points. The sums over the Fermi surface are at 300 K, without spin–orbit coupling. The plasma frequency is Drude's, unscreened. All electrons are taken to have one mean free path λ, which isn't calculated. Correlations that make electrons heavier are left out.", "These are the figures of the magnetic order that is given, and can change much with that order.", "The remaining notes are on the crystal's structure and ground state.", "Tm is calculated as trivalent, with its 4f electrons held in the core, so their moment and levels are left out. Its PAW file is pslibrary's, regenerated with an added f projector that was set by agreement with VASP.", "r²SCAN puts the magnetic metals Cr, Fe and Co too low in energy beside many of their compounds, so one that has been made can seem unstable, most of all where that element is among its competing phases.", "r²SCAN can give a metal moments that are too large, or that the real one lacks, and can choose the wrong order."], "caution": "The crystal's structure or ground state is in some doubt; see the notes after the results.", "values": {"plasma_frequency_eV": 3.36, "rms_fermi_velocity_1e5_m_per_s": 3.64, "resistivity_times_mean_free_path_1e-16_ohm_m2": 18.9, "lowest_plasma_frequency_eV": 3.11, "highest_plasma_frequency_eV": 3.81, "resistivity_times_mean_free_path_along_best_axis_1e-16_ohm_m2": 16.1, "resistivity_times_mean_free_path_along_worst_axis_1e-16_ohm_m2": 20.7, "spin_polarisation_of_current_percent": 44}, "structure": {"cell": {"a": 7.677, "c": 3.542}, "sites": [["Tm", "2a", 0, 0, 0], ["Fe", "8i", 0.1528, 0.5781, 0], ["Ge", "4f", 0.2845, 0.2845, 0]], "relaxed_in": "r²SCAN", "starting_structure": "a calculated one from the Materials Project"}, "ground_state": {"method": "r²SCAN", "program": "our DFT code", "energy_above_hull_meV_per_atom": 61, "magnetic_order_without_4f_moments": "ferromagnetic"}, "notes_on_the_results": {"notes": ["The plasma frequency is 3.11 eV in the ab plane and 3.81 along c, with a root mean square of 3.36.", "The resistivity times λ is 20.7 × 10⁻¹⁶ Ω m² in the ab plane and 16.1 along c, with a harmonic mean of 18.9.", "The mean plasma frequency is 2.85 eV for the majority spin and 1.78 eV for the minority spin, which add in squares. In these sums the two spins have 0.16 and 0.32 states per eV and atom, with root-mean-square velocities of 5.34 and 2.36 × 10⁵ m/s. With one relaxation time, the current's spin polarisation is 44%, in favour of the majority spin.", "The remaining notes are on the crystal's structure and ground state.", "Another structure of this formula, one from the Materials Project in space group Pnnm, lies 30 meV per atom below the crystal."]}, "run_times": {"this_property": ["Our DFT code, r²SCAN single point with band energies, 8 runs (14 atoms, 448 k-points, spin-polarised): from 28 s (bands at 48 k-points) to 53 s (bands at 320 k-points) on 16 vCPUs (AMD EPYC), summing to 5.8 min.", "BoltzTraP2, band interpolation and Boltzmann transport, 4 runs (14 atoms, 17 bands): from 6 s (48 irreducible k-points) to 10 s (665 irreducible k-points) on 4 vCPUs (Intel Xeon), summing to 33 s.", "Together these used 94 vCPU-minutes."]}}